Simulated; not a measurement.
{"material": "amorphous Zn₄₈In₃₉Sn₁₃ oxide", "family": "amorphous oxide semiconductors", "design": {"base": "Zn", "second": "Sn", "second_percent": 13, "third": "In", "third_percent": 39, "fourth": null, "fourth_percent": 0}, "nominal_atomic_percent": {"In": 16.77, "O": 56.99, "Sn": 5.59, "Zn": 20.65}, "method": "One cell of this glass, which learned potentials quenched from the melt and DFT then relaxed. One cell's values scatter about the glass's. Springs kept the hot anions from pairing. So fast a quench leaves more disorder than a real glass has, and the composition may really crystallise or unmix. VASP then calculated the cells in r²SCAN+rVV10 at one k-point, without spin. A cell counts as relaxed if no force is over 0.15 eV/Å. A learned potential proposes how the ions follow a strain or a field, and directions in which it slides are pinned. That can leave one cell's modulus a fifth too high. The moduli are Voigt's averages, an upper bound. Neighbours are counted within 1.32 times the cation's usual distance to its three nearest anions, and their means are over the cations. The mean bond length averages each kind of bond's median. The formation energy is from the elements' crystals and molecules, whose runs had their own cutoff and k-meshes, with no correction. The electrons' responses are plain r²SCAN's. ε∞ is from our DFT code, by perturbation theory on a 3×3×3 mesh, with the cells as VASP had relaxed them. The ions' part of κ is VASP's, with Born charges from a finite field at one k-point. The spectrum is VASP's, of independent electrons on a 3×3×3 mesh, with the empty bands raised by HSE06's shift. Tauc's line is fitted where α is 30,000 to 200,000 per cm, and no gap is given where it ends well below the cells' lowest transitions. The index is at 633 nm, from our DFT code's ε∞, with that spectrum's dispersion.", "check_against_measurements": {"summary": "Against measurements on dense films and bulk glasses of oxides and oxynitrides, this method's mean error, and its root-mean-square error in a change, were: density 1% low and 5% (45 cases); Young's modulus 18% low and 21% (29 cases); index 1% high and 3% (34 cases); dielectric constant κ 3% low and 37% (76 cases); Tauc gap 13% low and 23% (31 cases, and 1 with no value). Over amorphous materials of all sorts, they were 1% high and 2% for 50 bond lengths, and 1% high and 13% for 53 coordination numbers. No formation energy or thermal conductivity was compared. Those cases had ε∞ from VASP's finite field at one k-point, so the index and κ with our DFT code's ε∞ haven't been compared with measurements.", "properties": {"density": {"bar": "met", "least_change_taken_as_resolved": "12%"}, "Young's modulus": {"bar": "missed, with an error in a change of 21% (23% among films), against a bar of 11% and 64% for predicting no change", "least_change_taken_as_resolved": "26%"}, "refractive index": {"bar": "missed, with an error in a change of 4.1% among films, against a bar of 3.5% and 19% for predicting no change", "least_change_taken_as_resolved": "7%"}, "dielectric constant κ": {"bar": "missed, with an error in a change of 37% (45% among films), against a bar of 15% and 90% for predicting no change", "least_change_taken_as_resolved": "57%"}, "mean bond length": {"bar": "missed, with an error in a change of 2.7% among films, against a bar of 2% and 22% for predicting no change", "least_change_taken_as_resolved": "4%"}, "mean coordination number": {"bar": "missed, with an error in a change of 13% (15% among films), against a bar of 10% and 69% for predicting no change", "least_change_taken_as_resolved": "17%"}}}, "atoms_in_the_cell": {"In": 18, "O": 58, "Sn": 5, "Zn": 21}, "density_g_per_cm3": 6.441, "youngs_modulus_gpa": 100.125, "mean_coordination": 4.955, "mean_bond_length_angstrom": 2.07, "formation_energy_ev_per_atom": -1.673, "static_dielectric_constant": 16.244, "refractive_index": 2.238, "bulk_modulus_gpa": 114.714, "shear_modulus_gpa": 36.959, "electronic_dielectric_constant": 4.579, "hse06_gap_between_levels_at_gamma_ev": 1.937, "failures": [], "structure_from_the_learned_potential": {"cubic_cell_side_angstrom": 10.884, "positions_angstrom": {"In": [[9.198, 1.332, 10.058], [6.77, 4.357, 9.48], [5.763, 1.726, 0.135], [8.592, 0.461, 4.416], [8.139, 6.776, 0.823], [5.431, 8.133, 2.571], [1.658, 5.528, 8.105], [6.11, 0.371, 7.666], [9.962, 5.038, 9.84], [3.177, 0.288, 5.321], [0.252, 10.216, 1.598], [8.191, 7.622, 4.188], [5.309, 8.848, 5.902], [0.626, 3.89, 1.727], [6.093, 4.529, 2.777], [3.849, 2.837, 8.13], [2.323, 7.304, 0.06], [4.65, 6.9, 8.653]], "O": [[9.912, 5.508, 0.963], [1.51, 1.34, 5.783], [3.912, 7.372, 6.718], [3.231, 5.798, 9.735], [10.581, 10.682, 10.554], [0.716, 4.1, 9.175], [6.021, 7.739, 9.89], [9.356, 8.428, 8.114], [0.896, 6.739, 6.505], [10.007, 2.656, 0.791], [7.896, 3.308, 5.951], [4.167, 4.233, 2.1], [4.532, 9.799, 4.015], [5.648, 4.569, 4.906], [4.858, 3.372, 9.932], [8.617, 3.375, 9.02], [1.127, 9.565, 8.163], [5.891, 9.609, 1.27], [0.49, 6.871, 9.385], [6.955, 3.579, 0.665], [10.652, 1.612, 8.544], [8.669, 6.032, 5.573], [3.138, 4.473, 7.154], [7.791, 0.991, 0.698], [5.621, 2.353, 7.314], [9.538, 2.301, 3.678], [6.407, 6.429, 1.89], [3.416, 8.662, 9.68], [2.162, 10.538, 2.204], [6.161, 7.583, 4.495], [2.541, 1.295, 8.561], [9.376, 8.805, 5.439], [8.674, 8.685, 10.689], [1.664, 2.548, 3.027], [5.994, 5.439, 7.849], [9.663, 0.663, 6.183], [6.614, 0.547, 5.324], [10.875, 4.981, 3.573], [8.191, 4.508, 3.039], [2.897, 5.22, 4.379], [5.232, 0.254, 9.61], [7.453, 10.25, 3.1], [0.604, 8.365, 0.648], [6.842, 9.225, 7.307], [0.971, 7.67, 3.507], [4.332, 1.802, 4.437], [3.489, 7.681, 1.979], [4.194, 10.336, 6.974], [4.626, 1.167, 1.725], [2.105, 2.755, 0.396], [8.114, 0.788, 8.274], [6.776, 2.248, 3.14], [1.791, 5.586, 1.253], [2.022, 9.4, 5.189], [8.124, 6.018, 9.717], [9.069, 7.85, 2.401], [10.464, 10.694, 3.479], [10.465, 3.695, 6.289]], "Sn": [[9.385, 4.192, 4.677], [9.242, 2.409, 7.264], [10.63, 8.79, 9.662], [5.689, 0.504, 3.316], [8.358, 2.731, 1.937]], "Zn": [[6.047, 2.581, 5.413], [4.157, 5.478, 5.835], [1.242, 2.299, 9.639], [7.632, 8.033, 8.975], [0.81, 0.48, 7.33], [3.414, 4.243, 0.22], [3.277, 3.346, 3.793], [2.71, 1.416, 1.696], [6.995, 5.136, 6.258], [2.068, 8.365, 6.828], [9.902, 7.24, 6.654], [3.122, 10.354, 8.767], [1.181, 6.049, 4.683], [8.717, 10.002, 7.057], [5.116, 9.362, 10.463], [3.159, 5.886, 2.611], [0.479, 1.551, 4.199], [7.839, 9.862, 1.181], [10.841, 6.835, 2.087], [0.177, 9.15, 4.553], [2.561, 8.937, 3.231]]}}, "structure_relaxed_by_dft": {"cubic_cell_side_angstrom": 10.855, "positions_angstrom": {"In": [[9.176, 1.288, 10.019], [6.737, 4.354, 9.406], [5.765, 1.716, 0.122], [8.51, 0.552, 4.348], [8.153, 6.758, 0.804], [5.391, 8.098, 2.573], [1.645, 5.488, 8.044], [6.099, 0.335, 7.641], [9.928, 5.02, 9.771], [3.18, 0.317, 5.332], [0.253, 10.156, 1.589], [8.128, 7.822, 4.163], [5.287, 8.809, 5.892], [0.625, 3.852, 1.721], [6.063, 4.619, 2.73], [3.845, 2.816, 8.097], [2.296, 7.264, 0.05], [4.647, 6.931, 8.658]], "O": [[9.853, 5.413, 0.938], [1.523, 1.385, 5.789], [3.878, 7.353, 6.722], [3.226, 5.776, 9.687], [10.586, 10.647, 10.507], [0.731, 4.082, 9.161], [5.998, 7.743, 9.945], [9.332, 8.412, 8.097], [0.881, 6.73, 6.491], [10.002, 2.598, 0.77], [7.868, 3.301, 5.902], [4.156, 4.259, 2.079], [4.467, 9.712, 3.997], [5.613, 4.504, 4.843], [4.87, 3.371, 9.889], [8.566, 3.349, 8.996], [1.133, 9.54, 8.148], [5.811, 9.719, 1.386], [0.475, 6.833, 9.343], [6.915, 3.552, 0.717], [10.614, 1.611, 8.499], [8.61, 6.078, 5.5], [3.118, 4.422, 7.1], [7.784, 0.946, 0.703], [5.631, 2.336, 7.303], [9.613, 2.395, 3.655], [6.379, 6.462, 1.809], [3.405, 8.64, 9.689], [2.172, 10.514, 2.158], [6.103, 7.492, 4.498], [2.54, 1.283, 8.547], [9.384, 8.82, 5.467], [8.637, 8.678, 10.678], [1.7, 2.569, 3.04], [5.955, 5.467, 7.781], [9.617, 0.723, 6.104], [6.546, 0.401, 5.353], [10.84, 5.022, 3.543], [8.107, 4.453, 3.039], [2.896, 5.237, 4.382], [5.218, 0.246, 9.591], [7.479, 9.938, 3.219], [0.583, 8.317, 0.641], [6.812, 9.127, 7.315], [0.975, 7.699, 3.5], [4.362, 1.77, 4.404], [3.474, 7.665, 1.935], [4.176, 10.3, 6.974], [4.651, 1.291, 1.761], [2.108, 2.754, 0.396], [8.094, 0.747, 8.242], [7.018, 1.9, 3.22], [1.749, 5.58, 1.264], [2.005, 9.427, 5.193], [8.081, 6.006, 9.658], [9.09, 7.758, 2.398], [10.395, 10.711, 3.429], [10.413, 3.806, 6.332]], "Sn": [[9.362, 4.245, 4.667], [9.217, 2.426, 7.225], [10.606, 8.76, 9.627], [5.664, 0.368, 3.254], [8.368, 2.723, 1.924]], "Zn": [[6.036, 2.524, 5.386], [4.168, 5.473, 5.838], [1.229, 2.273, 9.623], [7.588, 8.033, 8.946], [0.823, 0.483, 7.317], [3.413, 4.24, 0.2], [3.317, 3.358, 3.803], [2.725, 1.436, 1.711], [6.955, 5.17, 6.168], [2.048, 8.347, 6.802], [9.848, 7.213, 6.63], [3.113, 10.316, 8.76], [1.182, 6.073, 4.676], [8.709, 9.995, 7.023], [5.089, 9.365, 10.506], [3.118, 5.89, 2.612], [0.496, 1.563, 4.199], [7.817, 9.813, 1.22], [10.819, 6.752, 2.114], [0.175, 9.194, 4.545], [2.552, 8.926, 3.222]]}}, "run_times": ["r²SCAN response to a field in our DFT code, 4 runs (98 to 102 atoms): 28 to 35 s each on one H100."]}